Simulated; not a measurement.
{"formula": "HfTi2Ag", "space_group": "P4/mmm", "property": "electric field gradients and quadrupole couplings", "method": {"name": "r²SCAN", "program": "dft", "known_error": "In our tests on 74 crystals, none a known magnet or with a U, 83 quadrupole couplings lay typically 10% from the measured ones, but small ones can be far off, and in four salts with nearly degenerate d orbitals Fe's Mössbauer splittings were mostly 1.6 to 3 times too large."}, "notes": ["The gradients are for atoms at rest. Vzz is the tensor's principal value of largest size. A coupling is the size of eQVzz/h, for the isotope's tabulated quadrupole moment Q (Stone, IAEA, INDC(NDS)-0833, 2021).", "Spin–orbit coupling is left out, which can move the gradients at and beside Hf. In our tests it moved some heavy elements' by next to nothing, and Bi's in Bi₂Se₃ by over half.", "The gradients are those of the magnetic state, whose order, uneven filling of the orbitals or slight distortion can give a site a gradient or an asymmetry that the structure's symmetry forbids. Where it makes a site's atoms differ, the largest is given. An NQR line leaves out the hyperfine field of that order, which would split it."], "caution": "Some of these results are doubtful; see the notes after them.", "structure": {"cell": {"a": 3.052, "c": 7.98}, "sites": [["Hf", "1a", 0, 0, 0], ["Ti", "2h", 0.5, 0.5, 0.258], ["Ag", "1b", 0, 0, 0.5]], "relaxed_in": "r²SCAN", "starting_structure": "a calculated one from the Alexandria database"}, "values": {"sites": {"Hf": {"Vzz_1e21_V_per_m2": -4.2, "asymmetry": 0.0, "isotope": "177Hf", "quadrupole_coupling_size_MHz": 342, "highest_NQR_line_MHz": 73.4}, "Ti": {"Vzz_1e21_V_per_m2": 1.05, "asymmetry": 0.0, "Vzz_axis": "along c", "isotope": "49Ti", "quadrupole_coupling_size_MHz": 6.24, "highest_NQR_line_MHz": 1.34}, "Ag": {"Vzz_1e21_V_per_m2": -6.33, "asymmetry": 0.0}}}, "ground_state": {"method": "r²SCAN", "program": "dft", "energy_above_hull_meV_per_atom": 85, "magnetic_order": "antiferromagnetic"}, "notes_on_the_results": {"notes": ["At Hf and Ag, a coarser mesh of k-points may change the gradient by up to a quarter, or by 0.04 × 10²¹ V/m² where it is small.", "The remaining notes are on the crystal's structure and ground state.", "DFT often gives a metal weak moments that the real one lacks, so this one's may not be real."]}, "run_times": {"this_property": ["r²SCAN single point with electric field gradients, 2 runs (8 atoms, spin-polarised): 56 s (1,600 k-points) and 58 s (2,700 k-points) on 16 vCPUs (Intel Xeon)."]}}